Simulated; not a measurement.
{"formula": "Ni2IrCu", "space_group": "P4/mmm", "property": "magnetic ground state among collinear orders", "method": {"name": "r²SCAN", "program": "dft", "known_error": "On metals of V to Ni other than oxides and halides in our tests, it told rightly whether a magnet has a net moment or is an antiferromagnet in 82 of 96, made strong magnets' net moments 14% too large on average, and gave moments to 13 of 22 that have no magnetic order. Its competing phases and elements may have used any of our builds. Put on one zero, their energies agreed within 0.13 meV per atom in nine of ten, but about one magnetic run in fifty ended in another state."}, "notes": ["The moments are spins alone, and a site's is that within a sphere whose radius is about 0.4 of its atom's shortest bond.", "The values with spin–orbit coupling rest on a further run, with no atom moved and the spins started along c. All the others leave it out.", "Plain r²SCAN's moments in the antiferromagnetic metals that we tested were about right where the measured ones are large, but 1 to 2 μB too high where those are about 2 μB or less. Plain r²SCAN also gives moments, small or large, to many metals that have no magnetic order."], "caution": "Some of these results are doubtful; see the notes after them.", "values": {"magnetic_order": "antiferromagnetic", "kind_of_order_is_decided_in_this_method": true, "net_moment_μB_per_formula_unit": 0.0, "site_moments_μB": {"Ni": [0.63, -0.63], "Ir": [0.55, -0.55]}, "with_spin_orbit": {"sizes_of_spin_moments_μB": {"Ni": 0.63, "Ir": 0.56}}, "without_it_on_the_same_k_points": {"sizes_of_spin_moments_μB": {"Ni": 0.67, "Ir": 0.63}}, "list_of_orders": [{"order": "the ground state's order (spins opposed in all of the Ni–Ni pairs at 3.33 Å)", "energy_meV_per_magnetic_atom": -3.2}, {"order": "parallel spins", "energy_meV_per_magnetic_atom": 0}, {"order": "no moments", "energy_meV_per_magnetic_atom": 11.3}]}, "structure": {"cell": {"a": 2.621, "c": 6.879}, "sites": [["Ni", "2g", 0, 0, 0.2579], ["Ir", "1c", 0.5, 0.5, 0], ["Cu", "1d", 0.5, 0.5, 0.5]], "relaxed_in": "r²SCAN", "starting_structure": "a calculated one from the Alexandria database"}, "ground_state": {"method": "r²SCAN", "program": "dft", "energy_above_hull_meV_per_atom": 61}, "notes_on_the_results": {"notes": ["By their coarse meshes of k-points, the list's energies can be several meV off.", "Spins are parallel out to 2.62 Å, and opposed in all of the Ni–Ni pairs at 3.33 Å and in none at 3.55 Å. The spins form (001) layers 1.8 to 3.3 Å apart, three up and three down.", "This is the lowest state found from 15 collinear starts. The list's distances and energies, per Ni or Ir atom, are from rougher runs with fewer k-points, on the structure relaxed from parallel spins. With the full k-points, and relaxed only where that promised a gain, this state lies 4.2 meV per Ni or Ir atom below parallel spins. Relaxing this order promised next to no gain, so its structure is the one to which the parallel start relaxed."]}}